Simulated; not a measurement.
{"formula": "Pd6In3Ga", "space_group": "P2_1/m", "property": "Bader charges", "method": {"name": "r²SCAN, with Bader's analysis of the density", "program": "our DFT code", "known_error": "In our tests on over 100 crystals, our DFT code's and VASP's mean charges of an element differed by 0.01 e in the median, and by about 0.3 e at most, in perchlorates, where our DFT code's match a calculation with all the electrons."}, "notes": ["Sites are numbered by element in the order of the structure's list, and are given only where an element's atoms differ by 0.05 e or more.", "A Bader charge is not an oxidation state: in a salt it's usually smaller, and in an alloy it also counts how the atoms share the space.", "Our own script averages the atoms' charges, and gives any maximum of the density on a bond between two like atoms of a non-metal or metalloid to those atoms.", "Electrons between the atoms, as in an electride, count as an atom's unless the density has a maximum there."], "values": {"mean_charges_e": {"Pd": -0.45, "In": 0.69, "Ga": 0.6}, "charges_of_unlike_sites_e": {"Pd1": -0.52, "Pd2": -0.47, "Pd3": -0.28, "Pd4": -0.44, "Pd5": -0.45, "Pd6": -0.51, "In1": 0.66, "In2": 0.74, "In3": 0.68}, "mean_basin_volumes_Å3": {"Pd": 17.4, "In": 15.7, "Ga": 12.2}}, "structure": {"cell": {"a": 7.705, "b": 4.579, "c": 9.823, "beta": 109.37}, "sites": [["Pd", "2e", 0.0387, 0.25, 0.4193], ["Pd", "2e", 0.2694, 0.25, 0.0059], ["Pd", "2e", 0.351, 0.25, 0.321], ["Pd", "2e", 0.4306, 0.25, 0.6347], ["Pd", "2e", 0.6477, 0.25, 0.1849], ["Pd", "2e", 0.8256, 0.25, 0.8214], ["In", "2e", 0.1305, 0.25, 0.7123], ["In", "2e", 0.7139, 0.25, 0.5125], ["In", "2e", 0.9758, 0.25, 0.1172], ["Ga", "2e", 0.5473, 0.25, 0.9056]], "relaxed_in": "r²SCAN", "starting_structure": "a calculated one from the Alexandria database"}, "ground_state": {"method": "r²SCAN", "program": "our DFT code", "energy_above_hull_meV_per_atom": 50, "magnetic_order": "none"}, "run_times": {"this_property": ["Our DFT code, r²SCAN single point with Bader charges (20 atoms, 270 k-points): 60 s on 16 vCPUs (Intel Xeon)."]}}